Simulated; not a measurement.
{"formula": "PbGe(PO4)2", "space_group": "C2/c", "property": "large polarons", "method": {"name": "r²SCAN, by Fröhlich's model and Feynman's solution of it, from the band masses, the Born charges and the vibrations at Γ", "program": "dft", "known_error": "In our tests on six simple semiconductors and halides, the electrons' coupling lay within 20% of the value that follows from measurements in five (listed by Devreese, arXiv:cond-mat/0004497) and was half of it in CuCl (whose measured phonon we took from memory), and holes, edges of d or f bands and compounds of Pb, Bi or Po weren't tested."}, "notes": ["Spin–orbit coupling is left out. Where an edge is made of the levels of Pb, other than s levels, it can change that carrier's mass severalfold, and the other values change with the mass.", "Masses are in electron masses, at the polar phonons' energy from each band edge, and α is the Fröhlich coupling. The model leaves out short-range forces, which can trap a carrier whatever its α.", "Here k is in the reciprocal vectors of the cell that is given.", "The remaining notes are on the crystal's structure and ground state.", "The gap in r²SCAN is typically 20 to 30% too narrow, by our tests.", "With spin–orbit coupling a gap in r²SCAN is usually too narrow, so it needn't be nearer the real one than the gap without."], "values": {"electron_frohlich_coupling": 4.04, "electron_polaron_binding_meV": 169, "electron_polaron_mass_m_e": 1.4, "hole_frohlich_coupling": 7.79, "hole_polaron_binding_meV": null, "hole_polaron_mass_m_e": null, "mean_longitudinal_polar_phonon_meV": 40}, "structure": {"cell": {"a": 16.518, "b": 5.065, "c": 7.979, "beta": 115.11}, "sites": [["Pb", "4e", 0, 0.673, 0.25], ["Ge", "4c", 0.25, 0.25, 0], ["P", "8f", 0.1494, 0.2395, 0.2649], ["O", "8f", 0.0554, 0.2852, 0.1173], ["O", "8f", 0.1515, 0.0272, 0.8641], ["O", "8f", 0.1694, 0.4643, 0.4105], ["O", "8f", 0.2234, 0.2309, 0.1996]], "relaxed_in": "r²SCAN", "starting_structure": "a calculated one from the Materials Cloud three-dimensional crystals database, as copied in the data set Massive Atomic Diversity"}, "ground_state": {"method": "r²SCAN", "program": "dft", "energy_above_hull_meV_per_atom": 0, "magnetic_order": "none"}, "notes_on_the_results": {"notes": ["ε∞ is 3.22 and ε₀ is 19.2, and 1/ε∞ − 1/ε₀, as a mean over directions, is 0.252. The longitudinal polar modes that screen most lie between 8 and 145 meV. One mean stands for them only roughly.", "Electrons, at the zone-boundary point k = (1, 0, 0): the conductivity mass is 0.55, and α uses ⟨√m⟩² = 0.56. Summed over the polar modes, α is 4.04, and with a mean phonon of 39 meV the length √(ħ/2mω) is 13.1 Å. The polaron is bound by 169 meV, and its mass is 1.4.", "Holes, at the zone-boundary point k = (1, 0, 0): the conductivity mass is 2.0, and α uses ⟨√m⟩² = 2.1. Summed over the polar modes, α is 7.79, and with a mean phonon of 40 meV the length √(ħ/2mω) is 6.7 Å. The polaron is bound by 372 meV, and its mass is 92. By direction and band, the masses run from about 1.3 to 4.2 or more, so one mass stands for them only roughly. The polaron's binding and mass count as no value, since so strongly coupled a carrier may well trap itself and hop, which a large polaron's model doesn't describe."]}, "run_times": {"this_property": ["r²SCAN DFPT Γ-point phonons, permittivity and Born charges with their ground state (24 atoms, 36 k-points, further k-points of its own for the field's response): 2.0 min on 16 vCPUs (Intel Xeon).", "r²SCAN single point with band energies (24 atoms, 36 k-points, bands at 105 k-points): 9 s on 16 vCPUs (AMD EPYC).", "Together these used 35 vCPU-minutes."]}}